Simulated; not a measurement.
{"formula": "C13H16N2O2S", "space_group": "P-1", "property": "spin–orbit splittings at the band edges", "method": {"name": "r²SCAN with spin–orbit coupling", "program": "dft", "known_error": "In our tests on 11 semiconductors with no atom heavier than tellurium, r²SCAN's split-off energies were typically 5% under the measured ones (in Carrier and Wei, arXiv:cond-mat/0403409), while its gaps are usually too narrow, and its spin splittings have had only one test against measurement (Sakano et al., arXiv:1205.3005)."}, "notes": ["The bands, and so the gap, were made self-consistent with spin–orbit coupling, with no atom moved.", "The crystal has an inversion, which with time reversal keeps every level twofold, so no band's spins are split.", "Coordinates of k are in the reciprocal axes of the conventional cell.", "The remaining notes are on the crystal's structure and ground state.", "In a crystal of molecules, the gap in r²SCAN+rVV10 was typically 35 to 45% narrower than by G₀W₀ in our tests."], "structure": {"cell": {"a": 7.401, "b": 9.565, "c": 10.323, "alpha": 64.96, "beta": 77.52, "gamma": 69.23}, "sites": [["C", "2i", 0.0631, 0.1573, 0.3618], ["C", "2i", 0.0726, 0.3266, 0.2784], ["C", "2i", 0.1832, 0.3659, 0.1373], ["C", "2i", 0.1904, 0.5249, 0.0591], ["C", "2i", 0.1908, -0.0005, 0.8702], ["C", "2i", 0.2218, 0.2364, 0.6485], ["C", "2i", 0.2791, 0.2501, 0.0771], ["C", "2i", 0.2916, 0.5643, 0.9267], ["C", "2i", 0.3001, 0.0542, 0.7236], ["C", "2i", 0.3326, 0.3073, 0.5103], ["C", "2i", 0.3736, 0.5751, 0.3423], ["C", "2i", 0.3831, 0.2879, 0.9444], ["C", "2i", 0.3916, 0.4464, 0.8683], ["H", "2i", 0.0139, 0.113, 0.2979], ["H", "2i", 0.0351, 0.8457, 0.5426], ["H", "2i", 0.0378, 0.0232, 0.8599], ["H", "2i", 0.0708, 0.2701, 0.6248], ["H", "2i", 0.1154, 0.6159, 0.1045], ["H", "2i", 0.2078, 0.0759, 0.3929], ["H", "2i", 0.1961, 0.0657, 0.9328], ["H", "2i", 0.2002, 0.5279, 0.5285], ["H", "2i", 0.2155, 0.297, 0.7192], ["H", "2i", 0.2515, 0.8715, 0.9338], ["H", "2i", 0.2734, 0.1268, 0.1342], ["H", "2i", 0.2893, -0.0063, 0.6576], ["H", "2i", 0.2992, 0.6868, 0.8664], ["H", "2i", 0.4548, 0.0219, 0.7347], ["H", "2i", 0.4588, 0.1965, 0.9003], ["H", "2i", 0.4776, 0.6244, 0.6927], ["O", "2i", 0.0097, 0.5676, 0.6725], ["O", "2i", 0.4402, 0.2279, 0.4409], ["N", "2i", 0.2994, 0.4722, 0.4658], ["N", "2i", 0.4925, 0.502, 0.736], ["S", "2i", 0.2926, 0.7729, 0.3084]], "relaxed_in": "r²SCAN+rVV10", "starting_structure": "a measured one from the Crystallography Open Database"}, "values": {"r²SCAN_gap_without_the_coupling_eV": 2.48, "r²SCAN_gap_with_the_coupling_eV": 2.48, "valence_top_at": "near k = (0, 0.25, 0.08)", "conduction_bottom_at": "zone-boundary point k = (0, 0.5, 0.5)", "valence_spin_splitting_meV": 0, "valence_spin_splitting_coefficient_α_eV_Å": 0, "conduction_spin_splitting_meV": 0, "conduction_spin_splitting_coefficient_α_eV_Å": 0}, "ground_state": {"method": "r²SCAN+rVV10", "program": "dft", "energy_above_hull_meV_per_atom": 148, "magnetic_order": "none"}, "notes_on_the_results": {"notes": ["Without the coupling, neither edge is a threefold level that lies clear of the other bands, so no split-off energy is given."]}, "run_times": {"this_property": ["r²SCAN single point, 2 runs (68 atoms): 13 s (18 k-points) and 45 s (72 k-points) on 16 vCPUs (Intel Xeon).", "r²SCAN single point with band energies, 3 runs (68 atoms, 18 k-points): from 19 s (bands at 30 k-points) to 55 s (bands at 93 k-points) on 16 vCPUs (Intel Xeon), summing to 1.8 min.", "r²SCAN+SOC single point with band energies (68 atoms, 18 k-points, with a search for the band edges over many further k-points): 45 s on 16 vCPUs (Intel Xeon).", "Together these used 56 vCPU-minutes."]}}